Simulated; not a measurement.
{"fragment": "cyclo[CCHCHCHCH]", "formula": "C5H4", "face": "NbSi₂(10-12)", "about": "Part of a network of reactions for the thermal atomic layer deposition of NbSi2 on itself. The slab was cut from the crystal at rev-vdW-DF2's lattice (a = 4.810, c = 6.607 Å), and is 7.6 Å thick, with its lowest 52% of atoms held and Si outermost. In rev-vdW-DF2 it had the lowest surface energy, by only 1 to 3%, of 24 endings of 6 low-index faces that aren't polar, each in its smallest cell, at chemical potentials midway between those of the film's equilibria with its two neighbouring solids. In rev-vdW-DF2's tests of this slab with Cl, CO and an adatom, a finer k-mesh than the energies' moved an energy of adsorption by up to 0.006 eV (0.5%), a wider cell (where the site was the same) by 0.01 eV (1.0%), and more held layers by 0.03 eV (2.5%), where the percentages are of those energies' mean size.", "method": "Plane-wave PAW DFT. rev-vdW-DF2 made the structures and vibrations, from starts that learned potentials proposed, and r²SCAN+rVV10, optB88-vdW and RPBE are single points on those structures. optB88-vdW is close kin to rev-vdW-DF2, so their agreement shows little, and RPBE has no dispersion, so it binds large fragments too weakly. A star marks what is adsorbed. Each fragment is alone in its cell on a clean face, where a film that grows is crowded and rough. Energies are electronic, with no zero-point energy unless they say so. The slab is Nb27Si60, with its lowest 45 atoms held, in a cell of 1.53 nm² by 25 Å, with a dipole correction. Its k-mesh is 2×2 shifted for structures and 3×3 shifted for energies, which are extrapolated from a Gaussian smearing of 0.2 eV. Each energy had a search for lower electronic states. rev-vdW-DF2's also tested for a magnet, and the other methods have spin only where it found one. Free molecules and solids were relaxed in rev-vdW-DF2 too, in cells and meshes of their own, and each method has one cutoff for them and the slab. Atoms count as bonded within 1.22 times the sum of their covalent radii plus 0.1 Å, and hollows of different stacking aren't told apart. Wavenumbers are with the slab held still, so by the reduced mass the stretch of a bond to one of its atoms is too low, by up to about half where that atom is much the lighter.", "search": "The learned potential PET-MAD relaxed 112 starts, which were made by docking it at random sites. It then tried 96 changes to the lowest. Another learned potential relaxed 144 more starts. DFT relaxed 5 of the proposed structures.", "known_errors": ["Against 9 binding energies of H, O and small molecules on Ru, Rh and Ir, derived from measurements, the mean absolute error was 0.33 eV (29% of the mean size) in rev-vdW-DF2, 0.49 (43%) in r²SCAN+rVV10, 0.33 (29%) in optB88-vdW and 0.29 (25%) in RPBE. In rev-vdW-DF2, all of them were too strong. RPBE's error is mostly that of NH₃ and two alkanes, which it binds too weakly or not at all. In rev-vdW-DF2, 7 differences between them of over 0.2 eV (0.61 on average) were 25% off, and 100% had the right sign. So rev-vdW-DF2 missed our pass mark (0.2 eV and 25%, with differences under 50% off and 85% right in sign). Trends between faces are barely tested. No measured case had a halogen, a precursor or a large ligand, or was on Mo or a compound.", "A random 75 early fragments were searched again, about three times as hard and from another seed. In rev-vdW-DF2 that found a state over 0.1 eV lower (3% of a mean formation energy) in 6 of them, by at most 0.8 eV. The larger ones among them had had about 50 to 65 starts on PET-MAD, where later ones have 112."], "first_starts_that_became_something_else_on_PET-MAD": {"cyclo[CCHCCHCH]* + H*": 1, "cyclo[CCCHCHCH]* + H*": 1}, "formation_energy_eV": {"reaction": "5 CH4(g) → cyclo[CCHCHCHCH]* + 8 H2(g)", "rev-vdW-DF2": 5.04, "r²SCAN+rVV10": 5.62, "optB88-vdW": 5.06, "RPBE": 6.61, "range": "1.57 eV, 28% of their mean size (0.58 eV without RPBE)", "signs": "agree"}, "in_rev-vdW-DF2": {"bonded": "C to 1 Nb and 1 Si; C to 1 Nb (×4)", "bonds_to_the_slab_Å": {"C1–Si(s)": [1.85], "C1–Nb(s)": [2.36], "C2–Nb(s)": [2.4], "C4–Nb(s)": [2.51], "C6–Nb(s)": [2.53], "C8–Nb(s)": [2.46]}, "own_bonds_Å": {"C1–C2": 1.44, "C2–H3": 1.09, "C2–C4": 1.43, "C4–H5": 1.09, "C4–C6": 1.42, "C6–H7": 1.09, "C1–C8": 1.44, "C6–C8": 1.42, "C8–H9": 1.09}, "bader_charge_e": -1.11, "bader_charges_e": {"C1": -0.82, "C2": -0.15, "H3": 0.06, "C4": -0.14, "H5": 0.07, "C6": -0.12, "H7": 0.08, "C8": -0.15, "H9": 0.06}, "work_function_eV": {"clean": 4.98, "with_it": 4.47}, "d_band_centre_of_the_bonded_atoms_when_clean_eV": 0.64, "largest_move_of_a_slab_atom_Å": 1.01, "wavenumbers_cm-1": "118 178 198 277 305 376 574 631 795 804 823 845 877 892 1009 1012 1048 1129 1170 1287 1340 1379 1398 3104 3111 3116 3137", "poses_and_their_eV_above_it_on_the_structures_mesh": [["C to 1 Nb and 1 Si; C to 1 Nb (×4)", 0.0], ["C to 1 Nb and 1 Si; C to 1 Si; C to 1 Nb", 0.2], ["C to 1 Nb and 1 Si; C to 1 Nb (×4)", 0.2], ["C to 1 Nb and 1 Si; C to 1 Nb (×3); C to 2 Nb", 0.58]], "structure_Å": "C1 0.00 0.00 1.38; C2 0.30 1.38 1.62; H3 -0.42 2.20 1.59; C4 1.68 1.50 1.95; H5 2.19 2.40 2.29; C6 2.26 0.20 1.93; H7 3.29 -0.04 2.15; C8 1.22 -0.72 1.62; H9 1.30 -1.81 1.63; Nb(s) 1.39 0.67 -0.40; Si(s) -1.21 -0.65 0.13"}, "notes_on_the_results": {"doubts": ["It moves an atom of the slab by 1.01 Å, so it doesn't simply lie on the face as that was cut."]}, "run_times": ["a search for a fragment's poses with the learned potential PET-MAD (96 atoms): 792 s on 16 vCPUs (AMD EPYC).", "relaxations with a learned potential, and not DFT (96 atoms): 32 s on one shared H100.", "rev-vdW-DF2 relaxation of a slab, 6 runs (87 to 96 atoms): 33 to 182 s each on 16 vCPUs (AMD EPYC, Intel Xeon).", "rev-vdW-DF2 single point on a slab, with a search for lower electronic states, 3 runs (87 to 96 atoms): 16 to 317 s each on 16 vCPUs (AMD EPYC, Intel Xeon).", "r²SCAN+rVV10 single point on a slab, with a search for lower electronic states, 2 runs (87 to 96 atoms): 89 to 368 s each on 16 vCPUs (AMD EPYC, Intel Xeon).", "optB88-vdW single point on a slab, with a search for lower electronic states, 2 runs (87 to 96 atoms): 48 to 90 s each on 16 vCPUs (AMD EPYC).", "RPBE single point on a slab, with a search for lower electronic states, 2 runs (87 to 96 atoms): 24 to 116 s each on 16 vCPUs (AMD EPYC, Intel Xeon).", "rev-vdW-DF2 force constants of an adsorbate by finite differences in the DFT code, 2 runs (96 atoms): 368 to 822 s each on 16 vCPUs (AMD EPYC, Intel Xeon)."]}